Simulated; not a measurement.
{"subject": "GaN with Bi on 1.39% of the N sites (6.1×10²⁰ cm⁻³)", "series": ["Dopants on 1.39% of the N sites of GaN (6.1×10²⁰ cm⁻³)", "Bi on N in GaN"], "host": {"name": "GaN", "space_group": "P6_3mc", "conventional_vectors_ang": {"a": [1.592, 2.757, 0.0], "b": [1.592, -2.757, 0.0], "c": [0.0, 0.0, -5.184]}, "about": "Its lattice was relaxed beforehand in our DFT code, with r²SCAN.", "conduction_edge_at": "Γ", "valence_edge_at": "Γ"}, "cell": {"about": "One neutral dopant in a periodic cell with the undoped lattice, so the dopants form an ordered array, all of them substitutional, with no pairs, clusters or compensating defects. It doesn't show whether so much can be dissolved, or how much of it would be active in a real sample. In particular, one neutral dopant can't form a negative DX centre by taking another's electron.", "formula": "Ga72N71Bi", "nearest_dopants_apart_ang": 11.0, "vectors_ang": [[0.0, 11.029, 0.0], [-9.552, 5.515, 0.0], [0.0, 0.0, 15.553]]}, "structure": {"method": "r²SCAN in VASP 6.6.1 (our patched build), on a k-mesh of 3×3×3, through Γ, with our own optimiser. PBEsol first relaxed 6 starts with no symmetry in a cell of 72 atoms: the dopant on its site, with its neighbours moved out or in, with a bond broken in either of two ways, and shaken. r²SCAN then relaxed the lowest few there, each with the symmetry that it nearly had, and the best once more with no symmetry and a bond stretched. The lowest, and up to three others that might be lower at this concentration, were then relaxed in this cell. A form with less symmetry is taken only if it's lower by about 0.03 eV. In r²SCAN, a dopant whose valence differs from the replaced atom's began with a moment, and unless one is given lost it, or was lower without it. A hybrid's own relaxation, which wasn't run, might trap a carrier that this leaves free.", "site": "N site, beside 4 Ga", "point_group": "3m", "keeps_the_site's_symmetry": true, "dopant's_move_ang": 0.08, "bonds_ang": ["Ga 2.408", "Ga 2.408", "Ga 2.408", "Ga 2.417"], "the_replaced_atom's_bonds_ang": ["Ga 1.946", "Ga 1.946", "Ga 1.946", "Ga 1.954"], "atoms_near_the_dopant_ang": ["Bi 0.000 0.000 0.000", "Ga 0.000 2.241 0.881", "Ga -1.941 -1.121 0.881", "Ga 1.941 -1.121 0.881", "Ga 0.000 0.000 -2.418", "Ga 0.000 0.000 3.263", "N 0.000 1.928 -2.660", "N -1.670 -0.964 -2.660", "N 1.669 -0.964 -2.660", "N -1.642 2.881 0.082", "N 3.316 -0.019 0.082", "N 1.642 2.881 0.082", "N -1.674 -2.862 0.082", "N -3.316 -0.019 0.082", "N 1.674 -2.862 0.082", "N 0.000 1.919 2.793", "N -1.662 -0.959 2.793", "N 1.662 -0.959 2.793", "Ga -1.575 2.767 -1.880", "Ga 3.184 -0.019 -1.880", "Ga 1.575 2.767 -1.880", "Ga -1.609 -2.748 -1.880", "Ga -3.184 -0.019 -1.880", "Ga 1.609 -2.748 -1.880", "Ga 3.152 1.820 0.726", "Ga 0.000 -3.640 0.726", "Ga -3.152 1.820 0.726"]}, "lattice_strain": {"method": "r²SCAN in VASP 6.6.1 (our patched build): the doped cell's stress, less the undoped cell's and corrected for the plane waves' cutoff and the forces left on its atoms, over the host's stiffness. This is the strain that would free the cell, to first order, averaged over the dopant's orientations. It includes the free carriers' own effect. The bands below are at the undoped lattice, and the gap's further change is the undoped host's under this strain, in r²SCAN.", "known_error": "Against measured lattices, for 17 dopants in Si, Ge, diamond, GaAs, GaSb and two oxides, the median error in the strain over the dopants' density was 0.25 Å³, or 9%, with every sign right, which passed our check. In those oxides, Nb's in SrTiO₃ was 1% too large, and Sn's in In₂O₃ 37% too small. It has no layered host.", "mean_linear_strain_percent": 0.532, "by_axis_percent": {"across c": 0.513, "along c": 0.57}, "linear_strain_over_the_dopants'_density_ang3": 8.72, "gap's_further_change_eV": -0.112}, "bands": {"method": "Each method is a self-consistent run in VASP 6.6.1 (our patched build) on the structure above, with a Gaussian smearing of 0.08 eV and no spin–orbit coupling. Our own script unfolds its orbitals by projecting them on the host's Bloch states. A doped cell's band edge is where most of the weight of the host's edge state has gone, so the dopant's own states may lie in the gap beyond it. Where the dopant splits degenerate states, an edge or valley is the mean of those that fold onto one k-point of the cell. Changes are from the same cell with no dopant, and an edge's own shift is against the mean potential at the cores of the host's atoms beyond the dopant's neighbours. A share on an atom is that of the weight within all the atoms' spheres. Carriers count as free where over half of their orbital (or 35%, if that gives a whole number of them) lies on the host's few states nearest the edge, or nearly all on its nearest dozen, and the edge itself holds some. Two filled orbitals that share one such state evenly count as one. The plane waves reach 430 eV, with the PAW files Bi_d_GW, Ga_d_GW and N_GW. The array folds host states near the conduction edge onto each other, and the dopant's self-consistent potential mixes them. The scattering potential is the root-mean-square matrix element between those that first become nearly level, about 0.65 eV from the edge and 0.40 Å⁻¹ apart, times the cell's volume. Where a second band is nearly level at the same wavevector, the mean includes the element with it too, which may be zero by symmetry. In the Born approximation the rate of scattering between them goes as its square. It isn't a mobility, and says nothing of scattering between other states. It's left out where the dopant mixes them strongly with further levels. Levels are from the doped cell's valence edge, and their ranges are over the k-points that were run. The dopant's own are the states with over a quarter of their weight on it, within the energies that were looked at.", "known_error": "For 11 isovalent dopants in tetrahedral hosts and In₂O₃, HSE06's change of gap, with the lattice free, always had the measured sign, and a median error of 0.02 eV, or 18% (15 to 34% in the meta-GGAs). It missed our check on the differences between one host's dopants. In our tests on F in ZnO and Al in Si, a cutoff of 620 eV with finer grids moved the meta-GGAs' change of gap, Fermi level and mass by at most 1%. For Al in 54 atoms of Si, a finer k-mesh moved HSE06's by 3%, 1% and under 1%. The array's shape matters. For 147 dopants in two shapes of cell, scaled to one concentration, r²SCAN's change of gap differed by a median of 0.012 eV (28% of it), and for one in ten by over 0.04 eV, or more than its own size. ", "r²SCAN, a meta-GGA": {"k_mesh": "3×3×3, through Γ", "spin": "It was run without spin.", "outcome": "It gives no free carriers.", "undoped_gap_eV": 2.326, "gap_change_eV": 0.107, "conduction_edge": {"shift_eV": 0.012, "weight_kept_percent": 96, "on_the_dopant_percent": 0.5}, "valence_edge": {"shift_eV": -0.095, "weight_kept_percent": 86, "on_the_dopant_percent": 0.9, "split_between": [{"shift_eV": -0.079, "weight_percent": 81}, {"shift_eV": 0.945, "weight_percent": 11}]}, "gap_between_the_cell's_filled_and_empty_bands_at_the_k_points_run_eV": 1.393, "conduction_band_at_the_level_that_one_electron_for_each_dopant_would_reach": {"slope_over_the_undoped_band's": 0.99, "with_only_the_seven_nearest_put_down_to_the_array": 0.99, "with_the_array's_own_slowing": 0.99, "weight_kept_percent": 94, "on_the_dopant_percent": 0.7, "mostly_in_its_shell": "p", "on_the_replaced_atom_when_undoped_percent": 0.9}, "scattering_potential_for_electrons_eV_ang3": 60.0, "impurity_bands_in_the_gap": [{"mean_eV": 0.93, "range_eV": [0.82, 1.04], "filled_percent": 100, "on_the_dopant_percent": 33, "on_its_neighbours_percent": 18, "can_hold_electrons": 6}], "dopant's_own_levels": [{"shell": "p", "lies": "in the gap", "mean_eV": 0.93, "range_eV": [0.83, 1.04], "filled_percent": 100, "on_the_dopant_percent": 33}], "energies_looked_at_eV": [-1.2, 5.9], "notes": ["The cell's own gap is narrower than that between these edges, since other states lie between them."]}, "TASK, a meta-GGA made for band gaps": {"k_mesh": "3×3×3, through Γ", "spin": "It was run without spin.", "outcome": "It gives no free carriers.", "undoped_gap_eV": 2.982, "gap_change_eV": 0.099, "conduction_edge": {"shift_eV": 0.003, "weight_kept_percent": 95, "on_the_dopant_percent": 0.5}, "valence_edge": {"shift_eV": -0.096, "weight_kept_percent": 86, "on_the_dopant_percent": 0.9, "split_between": [{"shift_eV": -0.08, "weight_percent": 82}, {"shift_eV": 1.018, "weight_percent": 10}]}, "gap_between_the_cell's_filled_and_empty_bands_at_the_k_points_run_eV": 1.968, "conduction_band_at_the_level_that_one_electron_for_each_dopant_would_reach": {"slope_over_the_undoped_band's": 1.0, "with_only_the_seven_nearest_put_down_to_the_array": 0.99, "with_the_array's_own_slowing": 0.99, "weight_kept_percent": 94, "on_the_dopant_percent": 0.6, "mostly_in_its_shell": "p", "on_the_replaced_atom_when_undoped_percent": 0.9}, "scattering_potential_for_electrons_eV_ang3": 72.0, "impurity_bands_in_the_gap": [{"mean_eV": 1.01, "range_eV": [0.89, 1.11], "filled_percent": 100, "on_the_dopant_percent": 34, "on_its_neighbours_percent": 18, "can_hold_electrons": 6}], "dopant's_own_levels": [{"shell": "p", "lies": "in the gap", "mean_eV": 1.0, "range_eV": [0.9, 1.11], "filled_percent": 100, "on_the_dopant_percent": 34}], "energies_looked_at_eV": [-1.2, 6.6], "notes": ["The cell's own gap is narrower than that between these edges, since other states lie between them."]}, "LAK, a meta-GGA made for gaps and bonding": {"k_mesh": "3×3×3, through Γ", "spin": "It was run without spin.", "outcome": "It gives no free carriers.", "undoped_gap_eV": 2.699, "gap_change_eV": 0.099, "conduction_edge": {"shift_eV": 0.009, "weight_kept_percent": 96, "on_the_dopant_percent": 0.5}, "valence_edge": {"shift_eV": -0.09, "weight_kept_percent": 87, "on_the_dopant_percent": 0.8, "split_between": [{"shift_eV": -0.075, "weight_percent": 82}, {"shift_eV": 1.031, "weight_percent": 10}]}, "gap_between_the_cell's_filled_and_empty_bands_at_the_k_points_run_eV": 1.676, "conduction_band_at_the_level_that_one_electron_for_each_dopant_would_reach": {"slope_over_the_undoped_band's": 1.0, "with_only_the_seven_nearest_put_down_to_the_array": 0.99, "with_the_array's_own_slowing": 0.99, "weight_kept_percent": 94, "on_the_dopant_percent": 0.7, "mostly_in_its_shell": "p", "on_the_replaced_atom_when_undoped_percent": 0.9}, "scattering_potential_for_electrons_eV_ang3": 64.0, "impurity_bands_in_the_gap": [{"mean_eV": 1.02, "range_eV": [0.91, 1.12], "filled_percent": 100, "on_the_dopant_percent": 34, "on_its_neighbours_percent": 19, "can_hold_electrons": 6}], "dopant's_own_levels": [{"shell": "p", "lies": "in the gap", "mean_eV": 1.02, "range_eV": [0.92, 1.12], "filled_percent": 100, "on_the_dopant_percent": 34}], "energies_looked_at_eV": [-1.1, 6.3], "notes": ["The cell's own gap is narrower than that between these edges, since other states lie between them."]}, "no_result": {"HSE06": "It wasn't run in this cell."}, "agreement": "The methods agree on the number of free carriers. At the undoped lattice the gap widens in r²SCAN, TASK and LAK."}, "run_times": ["PBEsol relaxation of a doped cell in VASP, 6 runs (72 atoms): 262 to 332 s each on 8 vCPUs (AMD EPYC).", "r²SCAN relaxation of a doped cell in VASP, 3 runs (72 to 144 atoms): 1,566 to 8,933 s each on 32 vCPUs (AMD EPYC, Intel Xeon).", "r²SCAN bands of the doped cell in VASP (144 atoms): 2,115 s on 32 vCPUs (AMD EPYC).", "r²SCAN bands of the undoped cell in VASP (144 atoms): 2,691 s on 32 vCPUs (AMD EPYC).", "TASK bands of the doped cell in VASP (144 atoms): 2,336 s on 32 vCPUs (Intel Xeon).", "TASK bands of the undoped cell in VASP (144 atoms): 1,520 s on 32 vCPUs (AMD EPYC).", "LAK bands of the doped cell in VASP (144 atoms): 2,559 s on 32 vCPUs (Intel Xeon).", "LAK bands of the undoped cell in VASP (144 atoms): 2,446 s on 32 vCPUs (AMD EPYC).", "r²SCAN stress of the doped cell in VASP (144 atoms): 4,114 s on 32 vCPUs (AMD EPYC).", "r²SCAN stress of the undoped cell in VASP (144 atoms): 1,853 s on 32 vCPUs (AMD EPYC)."]}